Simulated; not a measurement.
{"formula": "CsI", "space_group": "Pm-3m", "property": "the optical frequencies, with the atoms that move in each", "method": {"name": "lattice dynamics at Γ, starting from the crystal as relaxed in optB86b-vdW", "program": "VASP 6.6.1", "run_in": "optB86b-vdW", "as_run": ["VASP calculated the vibrations at Γ from displacements in optB86b-vdW, for the relaxed crystal."], "in_general": "The harmonic frequencies at the zone centre of the primitive cell are calculated in the ground state's own method and magnetic order, for a metal or an insulator. They leave out the longitudinal shift, anharmonicity and the rest of the zone, so they can't show that a crystal is stable. Against 15 or more crystals' measurements, r²SCAN's and HSE06's highest frequency was typically 2 or 3% off, more if soft. Our DFT code gives the force constants, or VASP the forces on displaced atoms, from which our own scripts take them. The scripts impose the crystal's symmetry and the acoustic sum rule, and find the modes."}, "notes": ["VASP calculated the vibrations at Γ from displacements in optB86b-vdW, for the relaxed crystal."], "structure": {"cell": {"a": 4.527}, "sites": [["Cs", "1a", 0, 0, 0], ["I", "1b", 0.5, 0.5, 0.5]], "relaxed_in": "optB86b-vdW", "starting_structure": "a measured one from the Crystallography Open Database"}, "values": {"lowest_optical_vibration_at_Γ_in_cm⁻¹": 64, "highest_vibration_at_Γ_without_the_longitudinal_shift_in_cm⁻¹": 64}, "notes_on_the_results": {"notes": ["Optical vibrations at Γ in cm⁻¹: 64 (×3). Its kinetic energy is 51% I and 49% Cs. In a polar crystal these are the transverse frequencies.", "Each element's frequency in cm⁻¹, if one of its atoms moved in every primitive cell, all in step, with the other atoms held, as a root mean square over sites and directions: Cs 45 and I 46. The root mean square of all the frequencies at Γ, with the three acoustic ones as zero, is 45 cm⁻¹."]}, "run_times": {"this_calculation": ["VASP, optB86b-vdW forces in one displaced cell for Γ phonons, 2 runs (2 atoms, 5×5×5 k-mesh): 22 to 27 s each on 16 vCPUs (AMD EPYC)."]}}